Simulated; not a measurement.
{"formula": "BaAu2InGe", "space_group": "P4/nmm", "property": "Mössbauer parameters", "of": {"nucleus": "197Au"}, "method": {"name": "r²SCAN", "program": "dft", "known_error": "Those of linear gold(I) were 11 to 38% too small, and those of square-planar gold(III) up to 1.9 mm/s off, most of all where the measured one is near zero."}, "notes": ["Spin–orbit coupling is left out, which can move the gradients at and beside Au and In. In our tests it moved some heavy elements' by next to nothing, and Bi's in Bi₂Se₃ by over half.", "The line was fitted to shifts from −1.47 to +2.45 mm/s, so one outside that range may be further off."], "caution": "Some of these results are doubtful; see the notes after them.", "values": {"sites": {"Au1": {"isomer_shift_mm_per_s": null, "quadrupole_splitting_mm_per_s": 0.19, "Vzz_1e21_V_per_m2": 1.81, "asymmetry": 0, "Vzz_axis": "along c"}, "Au2": {"isomer_shift_mm_per_s": null, "quadrupole_splitting_mm_per_s": -0.64, "Vzz_1e21_V_per_m2": -6.03, "asymmetry": 0, "Vzz_axis": "along c (towards a neighbouring Ge)"}}}, "structure": {"origin_choice": 2, "cell": {"a": 4.678, "c": 11.082}, "sites": [["Ba", "2c", 0.25, 0.25, 0.2338], ["Au", "2a", 0.75, 0.25, 0], ["Au", "2c", 0.25, 0.25, 0.6457], ["In", "2b", 0.75, 0.25, 0.5], ["Ge", "2c", 0.25, 0.25, 0.8803]], "relaxed_in": "r²SCAN", "starting_structure": "a calculated one from the Open Quantum Materials Database"}, "ground_state": {"method": "r²SCAN", "program": "dft", "energy_above_hull_meV_per_atom": 1, "magnetic_order": "none"}, "notes_on_the_results": {"notes": ["The parameters are for atoms at rest. Velocities are for the γ ray of 77.3 keV. The splitting has the sign of eQVzz, for the ground level's tabulated quadrupole moment Q of +547 mb (Stone, IAEA, INDC(NDS)-0833, 2021). A site's number counts its element's sites in the structure's order.", "At Au1 the isomer shift comes out as +2.74 mm/s.", "At Au1, a coarser mesh of k-points changes the quadrupole splitting by 0.02 mm/s.", "At Au2 the isomer shift comes out as +4.21 mm/s.", "By Löwdin's projections in the DFT code, Au1's d orbitals hold 9.62 electrons, and dxy + dx²−y² − (dxz + dyz)/2 − dz² is +0.01, with z along the axis of Vzz; Au2's d orbitals hold 9.61 electrons, and dxy + dx²−y² − (dxz + dyz)/2 − dz² is +0.02, with z along the axis of Vzz. These counts move charge from anions to cations, so they compare only between sites with like neighbours, and to about 0.03 electron. A positive imbalance makes Vzz more positive, but uneven p orbitals, which aren't counted, often outweigh it.", "The isomer shift is against a source in Pt, from the density at the nucleus by a straight line that is fitted to the measured shifts of 12 sites. It misses those by nearly a fifth of their range, so the shift isn't given as a value."]}, "run_times": {"this_property": ["r²SCAN single point with electric field gradients (10 atoms, 1,620 k-points): 32 s on 4 vCPUs (AMD EPYC).", "r²SCAN single point with electric field gradients on a coarser k-mesh as a check (10 atoms, 768 k-points): 53 s on 4 vCPUs (Intel Xeon).", "r²SCAN single point (10 atoms, 384 k-points): 32 s on 4 vCPUs (AMD EPYC).", "Together these used 7.8 vCPU-minutes."]}}